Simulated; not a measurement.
{"formula": "Y4Mg3Co", "space_group": "P4/mmm", "property": "magnetic ground state among collinear orders", "method": {"name": "r²SCAN", "program": "dft", "known_error": "On metals of V to Ni other than oxides and halides in our tests, it told rightly whether a magnet has a net moment or is an antiferromagnet in 82 of 96, made strong magnets' net moments 14% too large on average, and gave moments to 13 of 22 that have no magnetic order. Its competing phases and elements may have used any of our builds. Put on one zero, their energies agreed within 0.13 meV per atom in nine of ten, but about one magnetic run in fifty ended in another state."}, "notes": ["The moments are spins alone, and a site's is that within a sphere whose radius is about 0.4 of its atom's shortest bond.", "A label such as Y1 counts that element's sites, in the structure's order.", "The polarisation is averaged over about 0.1 eV.", "Moments that are too large can reverse the polarisation's sign, as they do in iron.", "r²SCAN puts the magnetic metals Cr, Fe and Co too low in energy beside many of their compounds, so one that has been made can seem unstable, most of all where that element is among its competing phases.", "In our tests r²SCAN made most magnetic metals' net moments too large, a few by over half. A weak moment can be several times too large, and even a large one may not be real."], "caution": "Some of these results are doubtful; see the notes after them.", "structure": {"cell": {"a": 3.533, "c": 16.478}, "sites": [["Y", "2g", 0, 0, 0.1317], ["Y", "2g", 0, 0, 0.4022], ["Mg", "1c", 0.5, 0.5, 0], ["Mg", "2h", 0.5, 0.5, 0.2642], ["Co", "1d", 0.5, 0.5, 0.5]], "relaxed_in": "r²SCAN", "starting_structure": "a calculated one from the Alexandria database"}, "values": {"magnetic_order": "ferrimagnetic", "kind_of_order_is_decided_in_this_method": true, "net_moment_μB_per_formula_unit": 0.15, "magnetisation_T": 0.008, "site_moments_μB": {"Y1": -0.15, "Y2": -0.15, "Mg1": -0.04, "Co": 1.59}, "spin_polarisation_at_fermi_level_percent": 2, "list_of_orders": [{"order": "parallel spins on Co", "energy_meV_per_magnetic_atom": 0}, {"order": "spins opposed in none of the Co–Co pairs at 3.53 Å, none at 5.00 Å and half at 16.48 Å", "energy_meV_per_magnetic_atom": 9.5}, {"order": "spins opposed in none of the Co–Co pairs at 3.53 Å, none at 5.00 Å and all at 16.48 Å", "energy_meV_per_magnetic_atom": 19.9}, {"order": "spins opposed in half of the Co–Co pairs at 3.53 Å, all at 5.00 Å and all at 16.48 Å", "energy_meV_per_magnetic_atom": 144}, {"order": "spins opposed in all of the Co–Co pairs at 3.53 Å, none at 5.00 Å and all at 16.48 Å", "energy_meV_per_magnetic_atom": 243}]}, "ground_state": {"method": "r²SCAN", "program": "dft", "energy_above_hull_meV_per_atom": 6}, "notes_on_the_results": {"notes": ["By their coarse meshes of k-points, the list's energies can be several meV off.", "The sites' moments are largely cancelled by an opposed spin that is spread over the other atoms and between them.", "This is the lowest state found from nine collinear starts. The list's distances and energies, per Co, are from rougher runs with fewer k-points, on the structure relaxed from parallel spins. With the two compared states relaxed and with the full k-points, the best other state whose large spins aren't parallel (spins opposed in none of the pairs at 3.53 Å, none at 5.00 Å and all at 16.48 Å) lies 5.8 meV per Co higher. The list leaves out further states, from +145 up.", "The best other state, which lay at +19.9 meV per Co in the rougher runs, has relaxed into a structure that differs from the ground state's by a strain of up to 2.9% and shifts of up to 0.04 Å. A start with parallel spins that is relaxed from there falls into another state of its spins, and reaches no clearly lower form."]}}